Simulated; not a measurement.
{"formula": "NH4NaSO4·2H2O", "space_group": "P2_12_12_1", "property": "surface energy and band edges", "of": {"face": "(0 0 1)", "termination": "Na, with O at 0.34 Å beneath it as cut"}, "method": {"name": "r²SCAN+rVV10 on a slab, with HSE06 for the band edges that are marked so", "program": "dft", "known_error": "In our tests on ten faces, ionisation energies were on average 0.4 eV off in HSE06 and 0.8 in r²SCAN, and up to 1.1 and 1.7 too low (MgO), and seven faces' affinities 0.3 and 0.4 eV off on average, and up to 0.9 and 1.2; the surface energy is untested."}, "notes": ["The band edges are the crystal's own, and leave out the face's states in the gap.", "Layers, chains or molecules can stay where the learned potential left them, with forces under the limit, so the outer atoms' moves are unsure.", "The cut breaks 12.1 Na–O (2.39 to 2.43 Å) bonds per nm², besides 4.0 H···O (1.83 Å) hydrogen bonds, for the two new faces together.", "The slab is bare and stoichiometric. A learned potential (PET-OMat) chose its cut and starting positions, from which r²SCAN+rVV10 relaxed it, with its middle held. A reconstruction may have been missed.", "The remaining notes are on the crystal's structure and ground state.", "The gap in r²SCAN+rVV10 is typically 20 to 30% too narrow, by our tests."], "structure": {"cell": {"a": 6.193, "b": 8.011, "c": 12.637}, "sites": [["Na", "4a", 0.0813, 0.2315, 0.4873], ["N", "4a", 0.1362, 0.1451, 0.1568], ["H", "4a", -0.0011, 0.7203, 0.3418], ["H", "4a", 0.1267, 0.6001, 0.824], ["H", "4a", 0.1385, 0.077, 0.0876], ["H", "4a", 0.1407, 0.0665, 0.2215], ["H", "4a", 0.1601, 0.4724, 0.9133], ["H", "4a", 0.2066, 0.7675, 0.1981], ["H", "4a", 0.2324, 0.4066, 0.6527], ["H", "4a", 0.2339, 0.7746, 0.6578], ["S", "4a", 0.1235, 0.1071, 0.884], ["O", "4a", 0.0731, 0.5828, 0.6828], ["O", "4a", 0.1088, 0.2668, 0.9403], ["O", "4a", 0.1406, 0.9677, 0.9607], ["O", "4a", 0.1718, 0.592, 0.8977], ["O", "4a", 0.1833, 0.8939, 0.3133], ["O", "4a", 0.1955, 0.6985, 0.1347]], "relaxed_in": "r²SCAN+rVV10", "starting_structure": "a calculated one from the Materials Project", "slab": {"atoms": 136, "thickness_A": 25.3, "surface_cell": {"a": 6.19, "b": 8.01, "gamma": 90.0}}}, "values": {"surface_energy_J_per_m2": 0.42, "ionisation_energy_eV": 6.69, "electron_affinity_eV": 0.98, "ionisation_energy_hse06_eV": 7.54, "electron_affinity_hse06_eV": 0.51, "gap_at_face_eV": 5.51, "filled_surface_states_above_valence_top_eV": 0.19, "tensile_surface_stress_averaged_over_directions_N_per_m": 0.0, "outer_atoms_move_out_from_slab_middle_A": {"Na": -0.37}}, "ground_state": {"method": "r²SCAN+rVV10", "program": "dft", "energy_above_hull_meV_per_atom": 1, "magnetic_order": "none"}, "notes_on_the_results": {"notes": ["Another cut of this face gives 0.33 J/m²."]}, "run_times": {"this_property": ["The learned potential PET-OMat, first guess at the structure, which DFT may not use (68 atoms): 30 s on 4 vCPUs (AMD EPYC).", "The learned potential PET-OMat, screening and relaxations of candidate slabs, 6 runs: from 12 s (at most 128 atoms) to 19 min (at most 200 atoms, 4 faces) on 16 vCPUs, summing to 40 min.", "r²SCAN+rVV10 relaxation in a fixed cell, 9 runs (cell with vacuum): from 31 s (68 atoms, 6 k-points, 6 steps) to 3.0 min (204 atoms, 4 k-points, 18 steps) on 16 vCPUs, summing to 12 min.", "r²SCAN+rVV10 single point, 16 runs: from 10 s (68 atoms, 4 k-points, cell with vacuum) to 60 s (204 atoms, 6 k-points, cell with vacuum) on 16 vCPUs, summing to 6.8 min.", "r²SCAN+rVV10 single point with band energies, 6 runs: from 12 s (68 atoms, 18 k-points, bands at 1 k-point) to 3.1 min (204 atoms, 6 k-points, bands at 14 k-points, cell with vacuum) on 16 vCPUs, summing to 7.9 min.", "HSE06 single point with band energies (68 atoms, 12 k-points, bands at 1 k-point): 34 s on 16 vCPUs (AMD EPYC).", "HSE06 single point, 4 runs (cell with vacuum): from 25 s (68 atoms, 4 k-points) to 67 s (136 atoms, 2 k-points) on 16 vCPUs (AMD EPYC), summing to 2.9 min.", "Together these used 19 vCPU-hours.", "These runs were for 5 cuts of its faces together."]}}